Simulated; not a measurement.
{"formula": "BaY2CuO5", "space_group": "Pnma", "property": "dielectric response", "method": {"name": "r²SCAN finite displacements for the vibrations and the Born charges, by forces and Berry phases, and HSE06 perturbation theory for the electronic permittivity, at 0 K, in its magnetic order and averaged over that order's domains", "program": "dft", "known_error": "In our tests of this method on magnetic insulators in which HSE06 gave a value, most of them with a U, the electronic permittivity was typically 5% from the measured one (12 crystals, whose mean errors reached 10%), and the static one typically 7% (15, many measured at room temperature, whose mean errors reached 21%)."}, "notes": ["Perturbation theory here doesn't take r²SCAN with spin, so the electronic permittivity is HSE06's, on the same structure.", "The indices and the reflectance, at normal incidence, hold well below the gap and above the vibrations, and the polarisability is by Clausius and Mossotti's relation. A single permittivity is a mean over directions, and the single index and the reflectance follow from the mean electronic permittivity. The principal indices are listed lowest first, and the birefringence is their spread.", "Tensors have x along a and y in the plane of a and b, and a Born tensor is that of the atom at its site's listed position, with a row for each direction of the field. An element's sites are numbered in the structure's order.", "The listed frequencies are harmonic, at Γ and transverse, with each degenerate set given once. Stability away from Γ wasn't calculated.", "The remaining notes are on the crystal's structure and ground state.", "r²SCAN can choose the wrong magnetic order, or give one to a crystal that really has none."], "caution": "The crystal's structure or ground state is in some doubt; see the notes after the results.", "structure": {"cell": {"a": 12.16, "b": 5.661, "c": 7.154}, "sites": [["Ba", "4c", 0.095, 0.25, 0.0687], ["Y", "4c", 0.2123, 0.25, 0.6146], ["Y", "4c", 0.4258, 0.25, 0.8962], ["Cu", "4c", 0.3394, 0.25, 0.2834], ["O", "4c", 0.3999, 0.25, 0.5816], ["O", "8d", 0.0677, 0.5073, 0.6646], ["O", "8d", 0.228, 0.005, 0.3549]], "relaxed_in": "r²SCAN", "starting_structure": "a measured one from the Crystallography Open Database"}, "values": {"static_permittivity": 17.6, "electronic_permittivity": 4.18, "ionic_permittivity": 13.4, "refractive_index": 2.04, "principal_refractive_indices": [2.012, 2.057, 2.065], "birefringence": 0.053, "reflectance_below_the_gap": 0.118, "electronic_polarisability_Å3_per_formula_unit": 15.1, "static_permittivity_tensor": [[16.6, 0, 0], [0, 17.6, 0], [0, 0, 18.7]], "electronic_permittivity_tensor": [[4.26, 0, 0], [0, 4.23, 0], [0, 0, 4.05]], "born_charges_e": [{"site": "Ba", "mean": 2.79, "tensor": [[3.0, 0, 0.16], [0, 2.84, 0], [0.03, 0, 2.53]]}, {"site": "Y1", "mean": 3.66, "tensor": [[3.43, 0, -0.43], [0, 3.71, 0], [-0.3, 0, 3.85]]}, {"site": "Y2", "mean": 4.05, "tensor": [[4.34, 0, -0.19], [0, 3.78, 0], [0.15, 0, 4.04]]}, {"site": "Cu", "mean": 1.62, "tensor": [[1.61, 0, -0.36], [0, 1.94, 0], [-0.34, 0, 1.3]]}, {"site": "O1", "mean": -2.62, "tensor": [[-2.8, 0, 0.04], [0, -2.12, 0], [-0.08, 0, -2.93]]}, {"site": "O2", "mean": -2.36, "tensor": [[-2.56, -0.37, -0.19], [-0.42, -2.51, -0.18], [-0.03, -0.04, -2.03]]}, {"site": "O3", "mean": -2.39, "tensor": [[-2.23, -0.47, 0.12], [-0.53, -2.56, -0.26], [0.23, -0.28, -2.37]]}], "infrared_active_frequencies_cm-1": [77, 97, 99, 102, 103, 129, 144, 163, 164, 178, 179, 183, 202, 205, 220, 230, 239, 256, 261, 276, 293, 302, 304, 313, 319, 375, 375, 385, 392, 393, 410, 429, 447, 455, 495, 506, 551, 564, 593, 603], "permittivity_that_each_adds": [0.02, 1.11, 1.22, 0.65, 0.42, 0.1, 0.03, 0.0, 0.72, 0.15, 0.01, 0.0, 0.2, 0.02, 1.18, 0.24, 0.0, 0.91, 0.5, 0.09, 0.32, 0.96, 1.68, 0.67, 0.01, 0.49, 0.72, 0.09, 0.03, 0.17, 0.21, 0.07, 0.38, 0.0, 0.06, 0.0, 0.0, 0.0, 0.01, 0.0], "other_optical_frequencies_cm-1": [67, 73, 74, 77, 97, 104, 106, 111, 116, 117, 121, 133, 139, 141, 149, 149, 169, 170, 179, 182, 189, 201, 202, 202, 218, 220, 220, 227, 230, 245, 252, 258, 262, 266, 277, 284, 285, 292, 311, 316, 326, 327, 339, 360, 363, 369, 374, 383, 390, 392, 397, 410, 413, 436, 439, 449, 457, 468, 474, 488, 511, 543, 578, 587, 593], "highest_polar_longitudinal_frequency_cm-1": 614}, "measured": ["Measured: static permittivity 8.29 (ceramic, at 1 MHz and 10 MHz, sintered density 5.04 g/cm3).", "Measured: static permittivity 9.4 (ceramic, at 12 GHz).", "Measured: static permittivity 9.4 (ceramic, microwave frequency)."], "ground_state": {"method": "r²SCAN", "program": "dft", "energy_above_hull_meV_per_atom": 0, "magnetic_order": "antiferromagnetic"}, "notes_on_the_results": {"notes": ["Of the 13.4 that the ions add to the mean permittivity, 1.68 comes from the vibration at 304 cm⁻¹ (kinetic energy 72% O and 21% Y), 1.22 from that at 99 cm⁻¹ (61% Ba, 19% O and 10% Y) and 1.18 from that at 220 cm⁻¹ (60% O, 26% Y and 14% Cu). The lowest vibration that adds 0.1 or more is at 97 cm⁻¹ (79% Ba), and adds 1.11. The polar vibrations' mean frequency, weighted by what each adds and taken over inverse squares, is 165 cm⁻¹.", "The lowest optical vibration's kinetic energy is 79% Ba and 14% Y, and the highest one's 100% O.", "The structure's symmetry forbids piezoelectricity.", "For comparison, the crystal was relaxed again and calculated wholly in PBEsol, with a U of 7 eV on Cu. Its volume there is 1.8% smaller. That gives a mean electronic permittivity of 5.19 and a static one of 19.7, with the lowest vibration at 64 cm⁻¹. That relaxation, and any run in PBEsol with phonons or Berry phases, count in this record's times, but not in its values.", "The remaining notes are on the crystal's structure and ground state.", "Without a U, the gap in r²SCAN of a compound with moments on an open d shell can be several times too narrow."]}, "run_times": {"this_property": ["r²SCAN finite-difference Γ-point phonons with their ground state (72 atoms, 16 k-points, spin-polarised): 7.4 h on 16 vCPUs (Intel Xeon).", "r²SCAN single point with Berry-phase polarisation, 55 runs (72 atoms, 48 k-points, spin-polarised): 15 to 56 min each on 16 vCPUs, summing to 27 h.", "HSE06 single point (72 atoms, 8 k-points, spin-polarised): 5.5 min on 16 vCPUs (Intel Xeon).", "HSE06 DFPT permittivity and Born charges with their ground state (72 atoms, 8 k-points, spin-polarised): 13 h on 32 vCPUs (Intel Xeon).", "PBEsol+U single point, 3 runs (72 atoms, spin-polarised): from 20 s (16 k-points) to 74 s (48 k-points) on 16 vCPUs, summing to 2.1 min.", "PBEsol+U search for the lowest filling of the orbitals (72 atoms, 4 k-points, spin-polarised, light settings): 45 s on 4 vCPUs (AMD EPYC).", "PBEsol+U relaxation (72 atoms, 16 k-points, spin-polarised, 5 steps): 43 s on 16 vCPUs (AMD EPYC).", "PBEsol+U single point with band energies, 3 runs (72 atoms, 48 k-points, spin-polarised): from 71 s (bands at 11 k-points) to 8.4 min (bands at 56 k-points) on 16 vCPUs, summing to 11 min.", "PBEsol+U DFPT Γ-point phonons, permittivity and Born charges with their ground state (72 atoms, 16 k-points, 128-point k-mesh for the field's response in a reduced basis, spin-polarised): 9.3 h on 32 vCPUs (Intel Xeon).", "Together these used 1290 vCPU-hours."]}}